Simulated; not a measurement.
{"formula": "CaMg3GeN4", "space_group": "Cm", "property": "band gap under pressure", "method": {"name": "r²SCAN, from cells of slightly less and more volume with the shape and atoms relaxed, at 0 K", "program": "dft", "known_error": "In our tests of r²SCAN on nine mostly stiff crystals without moments, the gap's dE/d ln V was on average 1.0 eV from the measured one and its dE/dP 7 meV per GPa, though a soft crystal's error per GPa can be many times that."}, "notes": ["The remaining notes are on the crystal's structure and ground state.", "The gap in r²SCAN is typically 20 to 30% too narrow, by our tests."], "values": {"gap_slope_with_pressure_meV_per_GPa": 30.2, "gap_slope_with_log_volume_eV": -3.59, "least_direct_gap_slope_with_log_volume_eV": -3.69, "hydrostatic_bulk_modulus_GPa": 119}, "structure": {"cell": {"a": 11.378, "b": 3.296, "c": 8.249, "beta": 131.99}, "sites": [["Ca", "2a", 0, 0, 0], ["Mg", "2a", 0.1413, 0, 0.7886], ["Mg", "2a", 0.3381, 0, 0.5367], ["Mg", "2a", 0.7895, 0, 0.152], ["Ge", "2a", 0.5856, 0, 0.3785], ["N", "2a", 0.1395, 0, 0.5378], ["N", "2a", 0.3815, 0, 0.1127], ["N", "2a", 0.5566, 0, 0.8377], ["N", "2a", 0.7257, 0, 0.333]], "relaxed_in": "r²SCAN", "starting_structure": "a calculated one, made by putting other elements into a structure from the Materials Project or the Crystallography Open Database and relaxing it with the learned potential PET-OMat"}, "ground_state": {"method": "r²SCAN", "program": "dft", "energy_above_hull_meV_per_atom": 47, "band_gap_eV": 1.61, "magnetic_order": "none"}, "notes_on_the_results": {"notes": ["With 2% less and more volume (steps of 0.02 in ln V), and the shape and atoms relaxed, the pressure changes by +2.48 and −2.28 GPa, which is a bulk modulus of 119 GPa. Each 1% of volume changes a by 0.33%, b by 0.31% and c by 0.29%, and the angles too.", "The r²SCAN gap changes by +73 meV when squeezed and by −71 meV when stretched, so dE/d ln V is −3.59 eV and dE/dP is 30.2 meV per GPa.", "The least direct gap changes by +75 meV when squeezed and by −73 meV when stretched, so its dE/d ln V is −3.69 eV and its dE/dP is 31.0 meV per GPa.", "The remaining notes are on the crystal's structure and ground state.", "The crystal lies 47 meV per atom above another structure of this formula, one built by analogy with a form of CaMg₃SiN₄, in space group I4_1/a."]}, "run_times": {"this_property": ["r²SCAN relaxation in a fixed cell, 7 runs (9 atoms, 375 k-points): from 8 s (1 step) to 17 s (5 steps) on 16 vCPUs (AMD EPYC), summing to 88 s.", "r²SCAN single point with band energies, 3 runs (9 atoms, 81 k-points): from 13 s (bands at 84 k-points) to 13 s (bands at 65 k-points) on 4 vCPUs, summing to 39 s.", "Together these used 26 vCPU-minutes."]}}